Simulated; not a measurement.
{"formula": "NaNO2", "space_group": "Imm2", "property": "relaxed structure and ground state", "method": {"name": "SCAN", "program": "VASP 6.6.1", "in_general": "The crystal is relaxed with density functional theory in VASP, a plane-wave PAW code, using SCAN, a meta-GGA functional, with spin. DFT starts from a learned potential's guess (PET-MAD or PET-OMat) where that lies near the starting structure, and from the starting structure too where the guess goes far. A few collinear magnetic orders are tried wherever a moment survives, and the relaxation keeps the starting symmetry unless such an order lowers it. All this is at 0 K, for perfectly ordered crystals, without zero-point energy, spin–orbit coupling, a Hubbard U or long-range dispersion forces. VASP gives the energies, forces and stresses, and our own optimiser moves the atoms and the cell, with the stress corrected for the finite cutoff."}, "values": {"volume_Å3_per_atom": 12.67, "density_g_per_cm3": 2.26, "formation_energy_eV_per_atom": -0.945, "band_gap_eV": 2.84, "least_direct_gap_eV": 3.02, "magnetic_order": "none"}, "structure": {"cell": {"a": 3.454, "b": 5.356, "c": 5.478}, "sites": [["Na", "2a", 0, 0, 0], ["N", "2a", 0, 0, 0.4639], ["O", "4d", 0, 0.197, 0.5882]], "relaxed_in": "SCAN", "starting_structure": "a measured one from the Crystallography Open Database", "before_relaxation": {"space_group": "Imm2", "cell": {"a": 3.502, "b": 5.379, "c": 5.521}, "sites": [["Na", "2a", 0, 0, 0], ["N", "2a", 0, 0, 0.4656], ["O", "4d", 0, 0.1965, 0.5883]]}}, "measured": ["Measured at 30 K: a = 3.502 Å, b = 5.379 Å and c = 5.521 Å (Gohda et al., Acta Crystallographica B, 2000; COD 2101996). The relaxed volume is 2.6% smaller. In the measured cell, the relaxed fractional coordinates put every atom within 0.01 Å of its measured place."], "notes_on_the_results": {"notes": ["Relaxed NaNO₂: space group Imm2, 4 atoms in the primitive cell, 12.67 Å³ per atom, 2.26 g/cm³", "Neighbours: Na has 6 O (4 at 2.42 and 2 at 2.49 Å) and 1 N at 2.54 Å [1 more N at 2.94 Å]. N has 2 O at 1.26 Å (114° apart) and 1 Na at 2.54 Å. O has 1 N at 1.26 Å and 3 Na (2 at 2.42 and 1 at 2.49 Å). The shortest Na–Na distance is 3.45 Å.", "Formation energy: −0.945 eV per atom, from bcc Na (space group Im-3m), N₂ molecules and O₂ molecules.", "Magnetism: no moments survive from a start with parallel spins.", "Band gap (SCAN): 2.84 eV, indirect, from the zone-boundary point k = (0.5, 0.5, 0.5) to a point near k = (0.44, 0, 0). The least direct gap is 3.02 eV, at a point near k = (0.47, 0.04, 0). Here k is in the reciprocal axes of the conventional cell."]}, "run_times": {"this_calculation": ["The learned potential PET-MAD, first guess at the structure, which DFT may not use (4 atoms): 13 s on 4 vCPUs (Intel Xeon).", "VASP, SCAN single point, 2 runs (4 atoms): 55 s (96 k-points, spin-polarised, light settings) and 85 s (384 k-points) on 4 vCPUs (AMD EPYC).", "The learned potential PET-OMat, finite-difference Hessian to precondition DFT's relaxation (4 atoms): 9 s on 4 vCPUs (AMD EPYC).", "VASP, SCAN relaxation (4 atoms, 96 k-points, 3 steps): 2.3 min on 4 vCPUs (AMD EPYC).", "VASP, SCAN single point with band energies (4 atoms, 180 k-points, bands at 254 k-points): 2.8 min on 4 vCPUs (Intel Xeon).", "Together these used 31 vCPU-minutes."]}}